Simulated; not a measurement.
{"formula": "MgNi2Zn", "space_group": "Fm-3m", "property": "optical response and colour of a metal", "method": {"name": "r²SCAN", "program": "dft", "known_error": "In our tests on 21 metals, its reflectance near 633 nm missed the measured one by 4 percentage points in the median, but by 19 to 28 in copper, TiN and AuAl₂, and in an earlier test by 38 in VN."}, "notes": ["The spectrum is that of independent particles, without local fields or spin–orbit coupling. The free electrons' damping isn't calculated, but taken as 0.1 eV. The transitions between bands are smeared by 0.1 eV, and their lifetimes, which would smooth peaks and dips, are left out.", "A reflectance is a flat surface's at normal incidence, and the colour is that of its mirror reflection in daylight. They and ε are means over polarisations. The film is free-standing and has that mean ε, and the sunlight is AM1.5G. The sphere is far smaller than the wavelength, and a value for a range is a mean over photon energy. The dip is the lowest clear local minimum from 390 to 750 nm, and its place is only rough.", "These are the figures of the magnetic order that is given, and can change much with that order. The plasma energy and colour can be far off if the moments are false.", "The lowest plasmon is taken as the first energy at which ε₁ rises through zero with an ε₂ under 2, or under 5 if that zero is sharp. The strongest peak of energy loss can lie far higher. Over 8 eV ε₁ often grazes zero, so the plasmon can be many eV wide, and another zero could have counted. Its energy hasn't been tested against measurement."], "caution": "The crystal's structure or ground state is in some doubt; see the notes after the results.", "structure": {"cell": {"a": 5.836}, "sites": [["Mg", "4a", 0, 0, 0], ["Ni", "8c", 0.25, 0.25, 0.25], ["Zn", "4b", 0.5, 0.5, 0.5]], "relaxed_in": "r²SCAN", "starting_structure": "a calculated one from the Alexandria database"}, "values": {"unscreened_plasma_energy_of_free_electrons_eV": 6.19, "lowest_plasmon_eV": 14.97, "interband_onset_eV": null, "reflectance_percent": {"450 nm": 37, "550 nm": 58, "633 nm": 63, "650 nm": 63}, "permittivity_at_633_nm": {"ε1": -8.6, "ε2": 14}, "dip_in_reflectance": {"wavelength_nm": 420, "reflectance_percent": 34}, "interband_ε2": {"0.5 eV": 27, "0.75 eV": 24, "1 eV": 21, "1.25 eV": 20, "1.5 eV": 19, "2 eV": 13, "3 eV": 8.1, "5 eV": 5.5}, "plasmonic_quality_−ε1/ε2_at_633_nm": 0.62, "colour_CIELAB": {"L*": 81, "a*": -3, "b*": 20, "C*": 20}, "sunlight_absorbed_by_an_opaque_piece_percent": 36, "daylight_through_a_10_nm_film_percent": 37, "absorption_of_a_small_sphere_in_water_um2_per_um3": {"400 to 700 nm": 25, "700 to 1350 nm": 5.7}, "mean_interband_ε2_from_800_to_2500_nm": 22}, "ground_state": {"method": "r²SCAN", "program": "dft", "energy_above_hull_meV_per_atom": 50, "magnetic_order": "ferromagnetic"}, "notes_on_the_results": {"notes": ["The mean ε₁ first rises through zero at 2.78 eV, but with an ε₂ of 7.0 that is too damped to count as a plasmon. The lowest zero that is sharp, or has little loss, is the plasmon at 14.97 eV.", "Up to 8 eV, the mean ε₂ of the transitions between bands has a local peak of 13 at 3.8 eV. It is already over 1 at 0.3 eV, the lowest energy that is looked at, so no onset is given. A clear window, in which it stays under 1 just above the plasmon, is looked for only where the plasmon lies under 5 eV.", "Between 0.5 and 5 eV, a small sphere of it in water absorbs with its most prominent peak at 2.64 eV, where its cross-section for each volume is 38 μm² per μm³ and ε is −1.8 + 7.1i. By 5 eV that cross-section has risen further, to 96. The sphere's plasmon needs ε₁ near −3.5 and a small ε₂.", "The remaining notes are on the crystal's structure and ground state.", "DFT often gives a metal weak moments that the real one lacks, so this one's may not be real."]}, "run_times": {"this_property": ["r²SCAN single point with independent-particle optics (4 atoms, 16×16×16 k-mesh, 58 bands, k·p interpolation between the k-points, spin-polarised): 82 s on 4 vCPUs (Intel Xeon)."]}}